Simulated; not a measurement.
{"formula": "TiPd12Cu3", "space_group": "P4/mmm", "property": "orbital make-up of the electronic states", "method": {"name": "r²SCAN, with Löwdin's projections of the states", "program": "our DFT code", "known_error": "In our tests on 61 crystals, our DFT code and VASP agreed within 0.05 eV on a centre and 1 point on a share nine times in ten, but another choice of orbitals often changes a share by 10 to 60% of itself, and typically moves a centre by 0.1 eV, or by 0.3 for an early metal's d and 0.7 for a metal's p."}, "notes": ["Our DFT code projects the states on free atoms' orbitals, made orthogonal by Löwdin's method, and our own script averages over energy, so counts and shares are approximate.", "A shell's centre is the mean energy of the middle 80% of its filled states, over all its element's atoms, and its marks are the means around their 10% and 90% points. Its count includes its share of the bonds, so a formally empty shell has one too.", "Energies are from the Fermi level, and states are counted down to −12 eV, or −17 for Ti 3d. A shell may have gaps between its marks, so its centre is a mean and needn't be a level. Weight in a distant band can pull a mark far out, and the centre too.", "Densities of states are of both spins, and are converged to about 5%, except beside narrow peaks and in dips. Those at the Fermi level are averaged over about 0.1 eV, so beside a steep edge they take in its tail.", "The rest of the states lies in shells that aren't named, such as most elements' outer s, or in no orbital, as between the atoms. Most metals' empty p shells aren't projected on, so their neighbours' counts and shares take in part of that weight."], "structure": {"cell": {"a": 3.858, "c": 15.376}, "sites": [["Ti", "1a", 0, 0, 0], ["Pd", "1c", 0.5, 0.5, 0], ["Pd", "1d", 0.5, 0.5, 0.5], ["Pd", "2h", 0.5, 0.5, 0.2513], ["Pd", "4i", 0, 0.5, 0.1254], ["Pd", "4i", 0, 0.5, 0.3765], ["Cu", "1b", 0, 0, 0.5], ["Cu", "2g", 0, 0, 0.253]], "relaxed_in": "r²SCAN", "starting_structure": "a calculated one from the Alexandria database"}, "values": {"filled_shells": {"Ti 3d": {"electrons_per_atom": 2.6, "centre_eV": -2.65, "lower_mark_eV": -5.0, "upper_mark_eV": -0.5}, "Pd 4d": {"electrons_per_atom": 9.3, "centre_eV": -2.77, "lower_mark_eV": -4.8, "upper_mark_eV": -0.7}, "Cu 3d": {"electrons_per_atom": 9.8, "centre_eV": -2.05, "lower_mark_eV": -3.7, "upper_mark_eV": -0.8}}, "states_at_the_fermi_level_per_eV_per_atom": 0.96, "mean_states_per_eV_per_atom_in_ranges_from_the_fermi_level": {"−1.5 to 0 eV": 1.62, "−0.3 to 0 eV": 1.09, "0 to 0.3 eV": 0.69, "0 to 1.5 eV": 0.49}, "shares_at_the_fermi_level_percent": {"Pd 4d": 79, "Ti 3d": 5, "Cu 3d": 4, "the rest": 12}, "states_at_the_fermi_level_per_eV_per_atom_of_its_element": {"Ti 3d": 0.8, "Pd 4d": 1.02, "Cu 3d": 0.21}}, "ground_state": {"method": "r²SCAN", "program": "our DFT code", "energy_above_hull_meV_per_atom": 30, "magnetic_order": "none"}, "notes_on_the_results": {"notes": ["Within 1.5 eV of the Fermi level the density of states, per eV and atom and averaged over about 0.1 eV, is highest (2.29) at −0.70 eV. Within 1.5 eV of the Fermi level it is lowest (0.33) at +0.80 eV."]}, "run_times": {"this_property": ["Our DFT code, r²SCAN single point with density of states (16 atoms, 243 k-points, 1,445-point k-mesh for the density of states): 65 s on 16 vCPUs (Intel Xeon)."]}}